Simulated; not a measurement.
{"material": "Hf0.5Zr0.5O2 with Sr on 3.12% of the cation sites and compensating vacancies on 1.56% of the O sites, as a (111) film at +1% biaxial strain", "series": ["Hf0.5Zr0.5O2 with 1 Sr on cation sites and 1 anion vacancy, in a cell of 32 formula units, as a (111) film: the strain changes", "Fluorite oxides with 1 Sr on cation sites and 1 anion vacancy, in a cell of 32 formula units, as a (111) film at +1% strain: the host changes", "Hf0.5Zr0.5O2 with 1 X on cation sites and 1 anion vacancy, in a cell of 32 formula units, as a (111) film at +1% strain: the element X changes"], "method": "Plane-wave PAW DFT in our DFT code, with static nuclei, in a neutral periodic cell of 32 formula units, Zr16Hf15SrO63. Structures were searched with the learned potential PET-MAD, which also proposed the steps, and relaxed on r²SCAN+rVV10's forces at the k-point (¼, ¼, ¼). Values in r²SCAN, PBEsol and LDA are each relaxed again in that functional, on its own lattice, and HSE06's are single points on the r²SCAN+rVV10 structures. Energies, gaps and charges are taken on four k-points that include Γ, after a search for lower electronic states, which also tries spin in the main method, and in the others if the gap is narrow. A gap is between the last filled and the first empty level there, a defect's included. The smooth cutoff is centred at 570 eV, or 510 eV in HSE06. The film is a bulk cell with no surfaces, whose plane is held at this strain from the same composition's stress-free polar phase (positive is tensile). It can stretch and shear out of that plane. The polar phase's long axis is a, its polar and spacer layers alternate along b, and its polar axis is c. Space groups are those of the pure oxides. The starting state was tested for a plateau by relaxing its atoms further, towards 0.001 eV/Å, and then its cell if they moved, and any fall of over 0.5 meV per formula unit was kept. The reversed states and any minimum on a route weren't tested so. The cations are in one fixed quasi-random arrangement. Coordinations are Hoppe's effective ones, with their weighted bond lengths. The dopants' and vacancies' sites aren't searched again in the reversed state, so it can differ in energy. Uniform reversal is a climbing elastic band on which the rows of anions along c are held in step, as is the ions' net shift along a and b. The atoms are otherwise free. A barrier is its top over the starting state. That top wasn't tested for a second unstable direction, so a lower way may lie beside it. The polarisation is half the charge that a reversal moves along c, by Berry phases. Those phases, and the images' and the reversed state's energies, are at (¼, ¼, ¼). The steepest slope is the field along c at which the band's own path would run downhill throughout. Nothing is relaxed in a field, so it only estimates the intrinsic coercive field. Real films switch by nuclei and moving walls, at lower fields. The free path holds no atoms, and its barrier depends on the cell's size. It was searched with PET-MAD, on which its way between the saddles rests. The other methods have only the saddle that is highest in the main one.", "known_errors": ["The checks against measurements give mean differences, for r²SCAN+rVV10 unless another method is named. Our marks were set beforehand. A value's is in brackets, and changes between compositions or stresses have to be within 50% of their size, with 80% going the right way.", "The polarisation by the tetragonal route, against spontaneous ones inferred from Y-doped HfO2 films: 12% off on 3 values (mark 20%). This met our marks.", "That polarisation, against √3 times the remanent one of (111) HfO2 films with Ce, Y or Zr: 2.1 times as large on 5 values (mark 20%); the changes are 46% off; 2 of 2 go the right way. This missed our marks. A remanent value counts only the part of a film that is polar and switches.", "The steepest slope of a uniform reversal's energy against its polarisation, on the route where it's least, against the coercive fields along c of (111) HfO2 films with Ce, Y or Zr: 7.7 times as large on 5 values (mark 50%). This missed our marks. Films switch by nuclei and moving walls.", "Barriers have no measured values. Other dopants weren't checked, nor the effects of vacancies or strain.", "VASP's r²SCAN+rVV10 differs by 4% on 22 barriers (of 74 meV per formula unit on average).", "In undoped crystals, on 24 barriers (of 106 meV per formula unit on average), the differences from the RPA are 5% for r²SCAN+rVV10, 7% for r²SCAN, 5% for PBEsol, 9% for LDA and 12% for HSE06.", "The free path is searched twice, the second time harder, and the lower sound one is kept. ", "Our DFT code warns that the Berry phases' mesh is coarse, but 2×2×4 k-points changed 15 polarisations by 0.3% at most.", "Another quasi-random arrangement of the dopants changed 48 uniform barriers by 11% on average, and 37 meV per formula unit at most."], "starting_state": {"r²SCAN+rVV10": {"a_b_c_A": [5.283, 5.068, 5.103], "angles_deg": [90.7, 90.7, 90.7], "volume_per_cation_site_A3": 34.15, "by_element": {"Sr": {"coordination": 6.3, "bond_A": 2.448, "bader_charge_e": 1.59}, "Hf": {"coordination": 6.7, "bond_A": 2.134, "bader_charge_e": 2.73}, "Zr": {"coordination": 6.6, "bond_A": 2.148, "bader_charge_e": 2.69}, "O": {"coordination": 3.3, "bond_A": 2.142, "bader_charge_e": -1.36}}, "mean_anion_shifts_from_fluorite_A": {"tetragonal_along_a": 0.351, "polar_along_c": 0.272, "antipolar_along_c": 0.269}, "mean_stress_in_the_plane_GPa": 3.4}, "gap_eV": {"r²SCAN+rVV10": 4.04, "HSE06": 5.15}}, "uniform_reversal": {"by the tetragonal structure": {"motion": "The threefold oxygens go back through their fluorite sites, and the same layers end polar.", "barrier_meV_per_formula_unit": {"r²SCAN+rVV10": 47.5, "r²SCAN": 45.9, "PBEsol": 45.2, "LDA": 42.0, "HSE06": 44.8}, "polarisation_uC_per_cm2": {"r²SCAN+rVV10": 46.3, "r²SCAN": 44.5, "PBEsol": 47.0, "LDA": 48.9}, "steepest_slope_as_a_field_there_and_back_MV_per_cm": {"r²SCAN+rVV10": [10.2, 7.2], "r²SCAN": [10.3, 7.0], "PBEsol": [10.2, 7.7], "LDA": [9.3, 6.8]}, "reversed_state's_energy_meV_per_formula_unit": {"r²SCAN+rVV10": 24.2, "r²SCAN": 22.5, "PBEsol": 21.1, "LDA": 21.8}, "r²SCAN+rVV10": {"tetragonal_minimum": "yes", "polarisation_normal_to_the_film_uC_per_cm2": 26.6, "anions'_mean_travel_against_the_cations_A": 0.51, "effective_charge_of_an_anion_over_that_travel_e": -1.96, "images": {"charge_switched_uC_per_cm2": [0.0, 5.9, 12.3, 19.9, 29.2, 35.1, 41.6, 51.6, 60.2, 68.0, 78.0, 85.9, 92.5], "energy_meV_per_formula_unit": [0.0, 6.2, 19.7, 32.3, 37.7, 35.8, 32.7, 37.7, 44.6, 47.3, 41.4, 29.7, 24.2], "largest_force_left_eV_per_A": 0.05}}, "top": {"r²SCAN+rVV10": {"a_b_c_A": [5.236, 5.086, 5.098], "angles_deg": [90.6, 91.3, 91.0], "volume_per_cation_site_A3": 33.92, "by_element": {"Sr": {"coordination": 6.8, "bond_A": 2.419, "bader_charge_e": 1.59}, "Hf": {"coordination": 6.2, "bond_A": 2.118, "bader_charge_e": 2.73}, "Zr": {"coordination": 6.4, "bond_A": 2.141, "bader_charge_e": 2.69}, "O": {"coordination": 3.2, "bond_A": 2.134, "bader_charge_e": -1.36}}, "mean_anion_shifts_from_fluorite_A": {"tetragonal_along_a": 0.295, "polar_along_c": -0.098, "antipolar_along_c": -0.084}, "mean_stress_in_the_plane_GPa": 0.3}, "gap_eV": {"r²SCAN+rVV10": 4.35, "HSE06": 5.48}}}, "with the layers changing roles": {"motion": "The spacer layers turn polar as the polar ones turn into spacers. Halfway is the Pbcn structure, or the tetragonal one where the antipolar shift vanishes.", "barrier_meV_per_formula_unit": {"r²SCAN+rVV10": 53.6, "r²SCAN": 52.2, "PBEsol": 50.9, "LDA": 49.0, "HSE06": 51.9}, "polarisation_uC_per_cm2": {"r²SCAN+rVV10": 47.4, "r²SCAN": 45.3, "PBEsol": 48.0, "LDA": 50.2}, "steepest_slope_as_a_field_there_and_back_MV_per_cm": {"r²SCAN+rVV10": [10.6, 10.3], "r²SCAN": [10.1, 10.0], "PBEsol": [10.1, 9.9], "LDA": [9.6, 9.5]}, "reversed_state's_energy_meV_per_formula_unit": {"r²SCAN+rVV10": 16.0, "r²SCAN": 14.6, "PBEsol": 15.5, "LDA": 17.3}, "antipolar_shift_near_halfway_A": {"r²SCAN+rVV10": 0.03, "r²SCAN": 0.03, "PBEsol": 0.03, "LDA": 0.04}, "r²SCAN+rVV10": {"polarisation_normal_to_the_film_uC_per_cm2": 27.2, "anions'_mean_travel_against_the_cations_A": 0.523, "effective_charge_of_an_anion_over_that_travel_e": -1.96, "images": {"charge_switched_uC_per_cm2": [0.0, 1.6, 4.9, 9.9, 15.6, 24.3, 33.6, 50.6, 67.1, 76.0, 83.1, 89.4, 94.7], "energy_meV_per_formula_unit": [0.0, 0.5, 4.0, 13.5, 26.2, 39.9, 43.8, 42.8, 53.4, 47.3, 33.9, 20.8, 16.0], "largest_force_left_eV_per_A": 0.05}}, "top": {"r²SCAN+rVV10": {"a_b_c_A": [5.247, 5.087, 5.099], "angles_deg": [90.5, 91.2, 90.9], "volume_per_cation_site_A3": 34.01, "by_element": {"Sr": {"coordination": 6.8, "bond_A": 2.431, "bader_charge_e": 1.59}, "Hf": {"coordination": 6.3, "bond_A": 2.123, "bader_charge_e": 2.73}, "Zr": {"coordination": 6.2, "bond_A": 2.139, "bader_charge_e": 2.69}, "O": {"coordination": 3.2, "bond_A": 2.135, "bader_charge_e": -1.36}}, "mean_anion_shifts_from_fluorite_A": {"tetragonal_along_a": 0.297, "polar_along_c": -0.092, "antipolar_along_c": 0.097}, "mean_stress_in_the_plane_GPa": 1.5}, "gap_eV": {"r²SCAN+rVV10": 4.32, "HSE06": 5.45}}}, "across the cation planes": {"motion": "The threefold oxygens go on through a plane of cations, by the Pbcm structure. That moves charge the opposite way to the other two routes.", "barrier_meV_per_formula_unit": {"r²SCAN+rVV10": 151.5, "r²SCAN": 161.5, "PBEsol": 151.3, "LDA": 152.3, "HSE06": 176.9}, "polarisation_uC_per_cm2": {"r²SCAN+rVV10": 66.7, "r²SCAN": 68.0, "PBEsol": 66.5, "LDA": 66.3}, "steepest_slope_as_a_field_there_and_back_MV_per_cm": {"r²SCAN+rVV10": [18.0, 16.3], "r²SCAN": [18.3, 17.1], "PBEsol": [18.4, 16.8], "LDA": [20.0, 17.7]}, "reversed_state's_energy_meV_per_formula_unit": {"r²SCAN+rVV10": 0.8, "r²SCAN": 0.5, "PBEsol": 0.5, "LDA": 0.6}, "r²SCAN+rVV10": {"polarisation_normal_to_the_film_uC_per_cm2": 38.4, "anions'_mean_travel_against_the_cations_A": 0.713, "effective_charge_of_an_anion_over_that_travel_e": -2.02, "images": {"charge_switched_uC_per_cm2": [0.0, 7.4, 17.3, 30.2, 46.5, 65.6, 84.4, 101.3, 115.2, 125.7, 133.3], "energy_meV_per_formula_unit": [0.0, 8.1, 38.1, 86.4, 132.0, 150.9, 132.5, 87.9, 40.1, 9.5, 0.8], "largest_force_left_eV_per_A": 0.06}}, "top": {"r²SCAN+rVV10": {"a_b_c_A": [5.319, 5.01, 5.045], "angles_deg": [92.1, 91.0, 90.9], "volume_per_cation_site_A3": 33.58, "by_element": {"Sr": {"coordination": 6.4, "bond_A": 2.472, "bader_charge_e": 1.59}, "Hf": {"coordination": 6.2, "bond_A": 2.124, "bader_charge_e": 2.72}, "Zr": {"coordination": 6.0, "bond_A": 2.126, "bader_charge_e": 2.67}, "O": {"coordination": 3.0, "bond_A": 2.116, "bader_charge_e": -1.35}}, "mean_anion_shifts_from_fluorite_A": {"tetragonal_along_a": 0.351, "polar_along_c": 0.616, "antipolar_along_c": 0.613}, "mean_stress_in_the_plane_GPa": 4.1}, "gap_eV": {"r²SCAN+rVV10": 3.91, "HSE06": 4.98}}}}, "easiest_uniform_route": {"r²SCAN+rVV10": "by the tetragonal structure", "r²SCAN": "by the tetragonal structure", "PBEsol": "by the tetragonal structure", "LDA": "by the tetragonal structure", "HSE06": "by the tetragonal structure"}, "lowest_free_path_found": {"search": "PET-MAD relaxed 14 paths, towards 3 reversed states. The one that was kept, by its r²SCAN+rVV10 top, began as the route by the tetragonal structure, taken as a moving front. It has 2 high summits in PET-MAD, of which r²SCAN+rVV10 refined 1.", "barrier_meV_per_formula_unit": {"r²SCAN+rVV10": 35.8, "r²SCAN": 33.8, "PBEsol": 32.5, "LDA": 30.5, "HSE06": 33.0}, "r²SCAN+rVV10": {"barrier_eV_per_cell": 1.15, "barrier_over_the_lowest_uniform_one": 0.75, "rows_of_oxygen_at_the_top": {"under a fifth of the way": 0, "on their way": 5, "over four fifths of the way": 3}}, "top": {"r²SCAN+rVV10": {"a_b_c_A": [5.231, 5.076, 5.097], "angles_deg": [90.7, 91.4, 91.2], "volume_per_cation_site_A3": 33.81, "by_element": {"Sr": {"coordination": 6.8, "bond_A": 2.435, "bader_charge_e": 1.59}, "Hf": {"coordination": 6.4, "bond_A": 2.119, "bader_charge_e": 2.73}, "Zr": {"coordination": 6.5, "bond_A": 2.143, "bader_charge_e": 2.69}, "O": {"coordination": 3.3, "bond_A": 2.136, "bader_charge_e": -1.36}}, "mean_anion_shifts_from_fluorite_A": {"tetragonal_along_a": 0.294, "polar_along_c": -0.094, "antipolar_along_c": -0.089}, "mean_stress_in_the_plane_GPa": -0.8}, "gap_eV": {"r²SCAN+rVV10": 4.45, "HSE06": 5.58}}}, "changes": {"from": "Hf0.5Zr0.5O2 with Sr on 3.12% of the cation sites and compensating vacancies on 1.56% of the O sites, as a (111) film at 0% biaxial strain", "the barrier to uniform reversal by the tetragonal structure, in meV per formula unit": {"r²SCAN+rVV10": -10.3, "r²SCAN": -11.4, "PBEsol": -9.3, "LDA": -9.7, "HSE06": -8.7, "methods_agree_on_the_sign": "yes"}, "the barrier to uniform reversal with the layers changing roles, in meV per formula unit": {"r²SCAN+rVV10": -5.0, "r²SCAN": -4.6, "PBEsol": -4.7, "HSE06": -3.1, "methods_agree_on_the_sign": "yes"}, "the barrier to uniform reversal across the cation planes, in meV per formula unit": {"r²SCAN+rVV10": 4.2, "r²SCAN": 3.4, "PBEsol": 2.4, "LDA": 4.1, "HSE06": 3.1, "methods_agree_on_the_sign": "yes"}, "the barrier on the lowest free path found, in meV per formula unit": {"r²SCAN+rVV10": -11.5, "r²SCAN": -13.1, "PBEsol": -11.7, "LDA": -9.4, "HSE06": -11.0, "methods_agree_on_the_sign": "yes"}, "the polarisation that reverses by the tetragonal structure, in μC/cm²": {"r²SCAN+rVV10": -2.4, "r²SCAN": -2.6, "PBEsol": -2.4, "LDA": -2.3, "methods_agree_on_the_sign": "yes"}, "the polarisation that reverses across the cation planes, in μC/cm²": {"r²SCAN+rVV10": 1.5, "r²SCAN": 1.6, "PBEsol": 1.4, "LDA": 1.2, "methods_agree_on_the_sign": "yes"}}, "r²SCAN+rVV10_structure_at_the_top_by_the_tetragonal_structure": {"cell_A": [[10.472, -0.024, -0.081], [-0.157, 10.169, -0.081], [-0.157, -0.024, 10.195]], "fractional_positions": {"Sr": "0.9916 0.9962 0.0119", "Hf": "0.9953 0.0036 0.5275; 0.0026 0.2544 0.7739; 0.9927 0.4943 0.5160; 0.0095 0.7499 0.2761; 0.2404 0.2485 0.5267; 0.2452 0.7520 0.5271; 0.5047 0.2514 0.2788; 0.5148 0.2598 0.7776; 0.4900 0.5114 0.0320; 0.4908 0.5145 0.5277; 0.5073 0.7519 0.2835; 0.7420 0.0158 0.7606; 0.7382 0.2393 0.0269; 0.7489 0.2437 0.5118; 0.7414 0.7399 0.0324", "Zr": "0.0076 0.2397 0.2661; 0.9946 0.5078 0.0258; 0.0197 0.7318 0.7609; 0.2512 0.0020 0.2717; 0.2572 0.0113 0.7787; 0.2410 0.2486 0.0232; 0.2557 0.5037 0.2771; 0.2636 0.5062 0.7802; 0.2420 0.7485 0.0298; 0.4895 0.0107 0.0336; 0.4858 0.0148 0.5305; 0.5166 0.7555 0.7791; 0.7507 0.9957 0.2668; 0.7551 0.4961 0.2669; 0.7560 0.5032 0.7655; 0.7582 0.7490 0.5211", "O": "0.1470 0.1236 0.1469; 0.0973 0.1109 0.3900; 0.1483 0.1061 0.6326; 0.1152 0.1312 0.8767; 0.0836 0.3595 0.1235; 0.1623 0.3610 0.3783; 0.0844 0.3518 0.6208; 0.1647 0.3686 0.8766; 0.1451 0.6119 0.1471; 0.1018 0.6160 0.3988; 0.1492 0.6156 0.6495; 0.1139 0.6181 0.8990; 0.1077 0.8532 0.1442; 0.1637 0.8619 0.3832; 0.0915 0.8529 0.6204; 0.1524 0.8650 0.8762; 0.3912 0.1394 0.1535; 0.3493 0.1362 0.4024; 0.3932 0.1458 0.6547; 0.3589 0.1350 0.9063; 0.3367 0.3983 0.1251; 0.4156 0.3952 0.3778; 0.3354 0.3994 0.6231; 0.4182 0.3949 0.8786; 0.3945 0.6425 0.1483; 0.3529 0.6380 0.3972; 0.4017 0.6468 0.6462; 0.3620 0.6384 0.8988; 0.3453 0.8947 0.1300; 0.4119 0.8906 0.3847; 0.3398 0.8962 0.6317; 0.4179 0.8915 0.8818; 0.6360 0.1159 0.1497; 0.5985 0.1200 0.3987; 0.6421 0.1414 0.6456; 0.6017 0.1192 0.8958; 0.5854 0.3602 0.1263; 0.6630 0.3582 0.3750; 0.5906 0.3878 0.6395; 0.6731 0.3602 0.8760; 0.6397 0.6149 0.1511; 0.6031 0.6194 0.4003; 0.6525 0.6391 0.6511; 0.6093 0.6200 0.9015; 0.5937 0.8638 0.1378; 0.6611 0.8630 0.3893; 0.5968 0.8925 0.6489; 0.6920 0.8715 0.8904; 0.8741 0.1404 0.1548; 0.8499 0.1136 0.4048; 0.8941 0.1289 0.6464; 0.8488 0.1425 0.8868; 0.8340 0.3950 0.1116; 0.9084 0.3744 0.3735; 0.8371 0.3856 0.6208; 0.9204 0.4104 0.8613; 0.8945 0.6289 0.1515; 0.8510 0.6179 0.4008; 0.9014 0.6207 0.6424; 0.8659 0.6625 0.8955; 0.8441 0.8716 0.1443; 0.9089 0.8686 0.3971; 0.8537 0.8792 0.6610"}}, "run_times": ["tighter r²SCAN+rVV10 relaxations of the phases in our DFT code, 6 runs (95 atoms): 60 to 93 s each on 8 vCPUs (AMD EPYC 9755, Intel Xeon).", "one route's r²SCAN+rVV10 relaxations and elastic bands in our DFT code, with starts and steps from PET-MAD, 3 runs (95 atoms): 883 to 1,942 s each on 8 vCPUs (AMD EPYC 9755).", "a search for paths with PET-MAD, and its r²SCAN+rVV10 saddles in our DFT code, 2 runs (95 atoms): 1,052 to 1,630 s each on 16 vCPUs (AMD EPYC 9755).", "r²SCAN+rVV10 single points in our DFT code, with a search for lower electronic states and Bader charges (95 atoms): 1,916 s on 8 vCPUs (AMD EPYC 9755).", "the phases, bands and saddle relaxed again in r²SCAN, in our DFT code, with steps from PET-MAD (95 atoms): 1,652 s on 8 vCPUs (AMD EPYC 9755).", "tighter r²SCAN relaxations of the phases in our DFT code (95 atoms): 425 s on 8 vCPUs (AMD EPYC 9755).", "r²SCAN single points in our DFT code, with a search for lower electronic states (95 atoms): 1,109 s on 8 vCPUs (AMD EPYC 9755).", "the phases, bands and saddle relaxed again in PBEsol, in our DFT code, with steps from PET-MAD (95 atoms): 1,142 s on 8 vCPUs (AMD EPYC 9755).", "tighter PBEsol relaxations of the phases in our DFT code (95 atoms): 266 s on 8 vCPUs (AMD EPYC 9755).", "PBEsol single points in our DFT code, with a search for lower electronic states (95 atoms): 222 s on 8 vCPUs (AMD EPYC 9755).", "the phases, bands and saddle relaxed again in LDA, in our DFT code, with steps from PET-MAD (95 atoms): 1,357 s on 8 vCPUs (AMD EPYC 9755).", "tighter LDA relaxations of the phases in our DFT code (95 atoms): 256 s on 8 vCPUs (AMD EPYC 9755).", "LDA single points in our DFT code, with a search for lower electronic states (95 atoms): 191 s on 8 vCPUs (AMD EPYC 9755).", "HSE06 single points in our DFT code, with a search for lower electronic states (95 atoms): 73 s on one H100.", "r²SCAN+rVV10 single points in our DFT code, with a search for lower electronic states and Berry phases (95 atoms): 2,217 s on 8 vCPUs (AMD EPYC 9755).", "r²SCAN single points in our DFT code, with a search for lower electronic states and Berry phases (95 atoms): 2,232 s on 8 vCPUs (AMD EPYC 9755).", "PBEsol single points in our DFT code, with a search for lower electronic states and Berry phases (95 atoms): 567 s on 8 vCPUs (AMD EPYC 9755).", "LDA single points in our DFT code, with a search for lower electronic states and Berry phases (95 atoms): 527 s on 8 vCPUs (AMD EPYC 9755)."]}